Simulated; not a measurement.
{"property": "binding energies and charge levels of a defect pair", "host": "germanium", "formula": "Ge", "space_group": "Fd-3m", "defect": "Al on a site of Ge next to As on a site of Ge", "symbol": "Al_Ge–As_Ge", "method": "The defects' values and the gaps are calculated by DFT, and not measured. The main ones are the hybrid HSE06's, with r²SCAN's beside them where those were obtained. The program is the DFT code, a plane-wave PAW code, at 420 eV, with one mean-value k-point in each supercell. In every functional the cell is held at r²SCAN's lattice, and the host's sites and the distances between them are r²SCAN's. At each charge r²SCAN relaxed many starts in the small cell (sites, bonds made or broken, spins and random moves), and the best of those in the main cell. HSE06 then relaxed the best few at the charges that might be stable, with further starts where a carrier might settle on one atom. In the main cell the lowest states' energies add r²SCAN's change from that k-point to a 2×2×2 mesh. Charged cells have Kumagai and Oba's correction (Phys. Rev. B 89, 195205), by our own code, with the static permittivity. Band edges are the perfect crystal's in the same functional, a hybrid's from a coarse mesh plus r²SCAN's change to a fine one, and they aren't shifted to the measured gap. As a check of the size, r²SCAN's lowest structures were relaxed again in the large cell. There is no spin–orbit coupling, dispersion term or vibrational energy. Each run's spin is collinear and fixed. Open shells with no net spin were tried only on dangling bonds in a covalent crystal, or where some moments had turned over by themselves. Holes on separate anions were mostly tried only with parallel spins, so their net spin is undecided.", "known_error": "Against 60 measured levels of pairs, most of them in Si and none a deep one in an oxide, this method's HSE06 missed by 0.09 eV on average and by at most 0.42, so close levels or spins may be in the wrong order, and 14 of the 60 came out metastable or at or beyond a band's edge. Against 18 measured binding energies HSE06 missed by 0.21 eV on average and by at most 0.74, nearly always binding too strongly. Other functionals' values weren't checked against measurements. Levels in wide-gap oxides and nitrides are probably less sure, since they move with the share of exact exchange. The large cell moved about 95% of r²SCAN's levels and bindings by 0.09 eV or less, though it tends to move a layered host's further. Searching 61 defects again, with three times the random moves, found a lower state in HSE06 for 5 of them, by 0.2 to 0.5 eV, and at 7 of 183 stable charges.", "definitions": "The two parts are nearest neighbours of their kinds of site, and an interstitial lies beside its partner or on an atom beside it. A binding energy is the separate parts' energy less the pair's, so it's positive where they attract. At a fixed charge the parts share it in the cheapest way that their counted states allow, which may leave a hole (h⁺) or an electron (e⁻) to the crystal. At a given Fermi level each has its own stable charge, and electrons come and go at that level. A neutral defect is the lowest of its neutral state and its charged ones with their carriers given to the crystal, at the band's edge or self-trapped. Each charge has the lowest sites, shape and spin that were found for it, so a level may join states on unlike sites. Levels are thermodynamic. Stable charges, structures and unlabelled values are HSE06's. A level at or just beyond an edge is of a localised state, and may lie inside the real gap, above all where HSE06's is too narrow. Another functional's values are for the same charges, from its own valence band, and may lie outside its own gap. They're left out where no such state was obtained in it, or its lowest isn't counted. A state isn't counted if a carrier has over 30% of its weight spread on the far half of the atoms, so shallow, hydrogen-like levels are missing, and such a donor or acceptor shows as charged across the gap. Nor is one in which the host breaks down at an extreme charge, by joining its anions with more holes than the parts bring or by further atoms leaving their sites, though most that have a milder charge's shape do count, as do most pairs with v_O at +2. Such states weren't searched in full. A state's energy is its cell's less the perfect cell's, with its electrons exchanged at the valence band's top and no reservoir for its atoms. Its nearest atoms are in Å from its middle. An atom's moment is the spin in its share of the cell, which can be a neighbour's dangling bond's. A small v is a vacancy.", "notes_with_values_in_HSE06_unless_they_name_another_method": [], "band_gap_eV": {"HSE06": 0.75, "r2SCAN": 0.35}, "binding_energies": {"at_fixed_charge": [{"reaction": "Al_Ge(-1) + As_Ge(+1) → Al_Ge–As_Ge(0)", "binding_eV": {"HSE06": 0.6, "r2SCAN": 0.59, "r2SCAN_in_the_large_cell": 0.58}}], "by_fermi_level_in_HSE06": [{"fermi_level": "the valence band's top", "reaction": "Al_Ge(-1) + As_Ge(+1) → Al_Ge–As_Ge(0)", "binding_eV": {"HSE06": 0.6}}, {"fermi_level": "mid-gap", "reaction": "Al_Ge(-1) + As_Ge(+1) → Al_Ge–As_Ge(0)", "binding_eV": {"HSE06": 0.6}}, {"fermi_level": "the conduction band's bottom", "reaction": "Al_Ge(-1) + As_Ge(+1) → Al_Ge–As_Ge(0)", "binding_eV": {"HSE06": 0.6}}], "between_neutral_defects_in_HSE06": {"binding_eV": {"HSE06": 1.35}, "with_their_carriers_in_the_crystal": ["Al_Ge(-1)", "As_Ge(+1)"]}, "further_apart_in_r2SCAN": {"charge": 0, "about": "Some pairings beyond nearest neighbours, on the nearest pair's kinds of site, each relaxed once at its spin, with no search. A negative energy means that it's bound more strongly.", "pairings": [{"sites_apart_Å": 4.01, "energy_above_the_nearest_pair_eV": {"r2SCAN": 0.36}}, {"sites_apart_Å": 4.71, "energy_above_the_nearest_pair_eV": {"r2SCAN": 0.41}}, {"sites_apart_Å": 5.68, "energy_above_the_nearest_pair_eV": {"r2SCAN": 0.43}}]}}, "stable_charges_in_HSE06": [0], "charge_transition_levels": [], "parts_alone": {"Al_Ge": {"stable_charges_in_HSE06": [-1], "charge_transition_levels": []}, "As_Ge": {"stable_charges_in_HSE06": [1], "charge_transition_levels": []}}, "states": [{"method": "HSE06, with r²SCAN's change to the finer mesh in its energy", "charge": 0, "stable_for_fermi_levels_eV": [0.0, 0.75], "net_spin_μB": 0, "structure": "One Al lies on a 4-fold site of Ge, with 3 Ge at 2.45 to 2.46 Å and 1 As at 2.49 Å. One As lies on a 4-fold site of Ge, with 3 Ge at 2.48 Å and 1 Al at 2.49 Å. Those two atoms are 2.49 Å apart.", "energy_eV": {"HSE06": 3196.403}, "of_which_Kumagai_Oba_correction_eV": 0, "nearest_atoms": ["Al 0.72 -0.72 0.72", "As -0.72 0.72 -0.72", "Ge 2.13 0.71 2.13", "Ge 2.13 -2.13 -0.71", "Ge -0.71 -2.13 2.13", "Ge -2.15 2.14 0.73", "Ge -2.15 -0.73 -2.14", "Ge 0.73 2.15 -2.15"]}], "search": {"charges_tried": [-2, -1, 0, 1, 2], "r2SCAN_relaxations_in_the_small_cell": 191, "r2SCAN_relaxations_in_the_main_cell": 11, "HSE06_relaxations": 1}, "host_crystal": {"lattice": "relaxed in r²SCAN", "primitive_cell_Å": ["0.0000 2.8377 -2.8377", "-2.8373 -2.8377 0.0000", "0.0000 2.8377 2.8377"], "atoms_Å": ["Ge -2.1280 0.7094 -2.1283", "Ge -0.7093 2.1283 2.1283"], "static_permittivity_in_r2SCAN_xx_yy_zz": [17.6, 17.6, 17.6], "supercells": {"small": {"atoms": 64, "nearest_image_Å": 11.3}, "main": {"atoms": 216, "nearest_image_Å": 17.0, "matrix": [[3, 6, 3], [3, 0, 3], [3, 0, -3]], "k_point": [0.23, -0.23, -0.25]}, "large": {"atoms": 440, "nearest_image_Å": 23.7}}}, "run_times": ["search of many r²SCAN relaxations, four at a time, in the small cell, 9 runs (64 atoms): 490 to 2,085 s each on 16 vCPUs (AMD EPYC, Intel Xeon).", "r²SCAN relaxation, in the main cell: 79 s on 32 vCPUs (AMD EPYC).", "r²SCAN relaxation, in the main cell, 14 runs: 6 to 17 s each on one H100.", "HSE06 band edges, in the primitive cell (2 atoms): 10 s on 32 vCPUs (AMD EPYC).", "r²SCAN band edges, in the primitive cell, 2 runs (2 atoms): 6 to 20 s each on 32 vCPUs (AMD EPYC).", "HSE06 relaxation, in the main cell, 2 runs: 16 to 19 s each on one H100.", "r²SCAN single point, in the main cell on 2×2×2 k-points: 239 s on 32 vCPUs (AMD EPYC).", "r²SCAN single point, in the main cell on 2×2×2 k-points, 6 runs: 10 to 11 s each on one H100.", "r²SCAN single point, in the main cell: 5 s on one H100.", "r²SCAN relaxation, in the large cell, 2 runs: 14 to 17 s each on one H100."]}